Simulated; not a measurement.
{"formula": "KTlPbS2", "space_group": "C2/m", "property": "Bader charges", "method": {"name": "r²SCAN+rVV10, with Bader's analysis of the density", "program": "our DFT code", "known_error": "In our tests on over 100 crystals, our DFT code's and VASP's mean charges of an element differed by 0.01 e in the median, and by about 0.3 e at most, in perchlorates, where our DFT code's match a calculation with all the electrons."}, "notes": ["A Bader charge is not an oxidation state: in a salt it's usually smaller, and in an alloy it also counts how the atoms share the space.", "Our own script averages the atoms' charges, and gives any maximum of the density on a bond between two like atoms of a non-metal or metalloid to those atoms.", "The values leave out spin–orbit coupling."], "caution": "The crystal's structure or ground state is in some doubt; see the notes after the results.", "values": {"mean_charges_e": {"K": 0.79, "Tl": 0.45, "Pb": 0.89, "S": -1.06}, "mean_basin_volumes_Å3": {"K": 20.2, "Tl": 37.4, "Pb": 32.9, "S": 31.8}}, "structure": {"cell": {"a": 12.714, "b": 6.084, "c": 8.172, "beta": 102.58}, "sites": [["K", "4i", 0.1668, 0, 0.0928], ["Tl", "4i", 0.1689, 0, 0.5338], ["Pb", "4i", 0.5261, 0, 0.7776], ["S", "4i", -0.0271, 0, 0.264], ["S", "4i", 0.353, 0, 0.9044]], "relaxed_in": "r²SCAN+rVV10", "starting_structure": "a calculated one from the Alexandria database"}, "ground_state": {"method": "r²SCAN+rVV10", "program": "our DFT code", "energy_above_hull_meV_per_atom": 94, "magnetic_order": "none"}, "notes_on_the_results": {"notes": ["The remaining notes are on the crystal's structure and ground state.", "The crystal's relaxation moved far from the starting structure.", "Spin–orbit coupling narrows the gap in r²SCAN+rVV10 little, if at all. In our tests on such compounds of Pb, Bi or Po, that gap was typically 20 to 30% narrower than HSE06's, which may itself be too wide."]}, "run_times": {"this_property": ["Our DFT code, r²SCAN+rVV10 single point with Bader charges (10 atoms, 120 k-points): 19 s on 4 vCPUs (AMD EPYC)."]}}